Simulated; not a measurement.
{"fragment": "Ni(CH3N(CH3)CH2C(CH3)O)", "formula": "NiC5H11NO", "face": "NiAl(110)", "about": "Part of a network of reactions for the thermal atomic layer deposition of NiAl on itself. The slab was cut from the crystal at rev-vdW-DF2's lattice (a = 2.881 Å), and is 6.2 Å thick, with its lowest 50% of atoms held and Al and Ni outermost. In rev-vdW-DF2 it had the lowest surface energy of 8 endings of 5 low-index faces that aren't polar, each in its smallest cell, at chemical potentials midway between those of the film's equilibria with its two neighbouring solids. In rev-vdW-DF2's tests of this slab with Cl, CO and an adatom, a finer k-mesh than the energies' moved an energy of adsorption by up to 0.02 eV (1.2%), a wider cell (where the site was the same) by 0.01 eV (1.1%), and more held layers by 0.04 eV (2.9%), where the percentages are of those energies' mean size.", "method": "Plane-wave PAW DFT. rev-vdW-DF2 made the structures and vibrations, from starts that learned potentials proposed, and r²SCAN+rVV10, optB88-vdW and RPBE are single points on those structures. optB88-vdW is close kin to rev-vdW-DF2, so their agreement shows little, and RPBE has no dispersion, so it binds large fragments too weakly. A star marks what is adsorbed. Each fragment is alone in its cell on a clean face, where a film that grows is crowded and rough. Energies are electronic, with no zero-point energy unless they say so. The slab is Al32Ni32, with its lowest 32 atoms held, in a cell of 0.94 nm² by 25 Å, with a dipole correction. Its k-mesh is 2×2 shifted for structures and 3×3 for energies, which are extrapolated from a Gaussian smearing of 0.2 eV. Each energy had a search for lower electronic states. rev-vdW-DF2's also tested for a magnet, and the other methods have spin only where it found one. Free molecules and solids were relaxed in rev-vdW-DF2 too, in cells and meshes of their own, and each method has one cutoff for them and the slab. Atoms count as bonded within 1.22 times the sum of their covalent radii plus 0.1 Å, and hollows of different stacking aren't told apart. Wavenumbers are with the slab held still, so by the reduced mass the stretch of a bond to one of its atoms is too low, by up to about half where that atom is much the lighter.", "search": "The learned potential PET-MAD relaxed 112 starts, which were made by docking it at random sites. It then tried 96 changes to the lowest. Another learned potential relaxed 144 more starts. DFT relaxed 5 of the proposed structures.", "known_errors": ["Against 9 binding energies of H, O and small molecules on Ru, Rh and Ir, derived from measurements, the mean absolute error was 0.33 eV (29% of the mean size) in rev-vdW-DF2, 0.49 (43%) in r²SCAN+rVV10, 0.33 (29%) in optB88-vdW and 0.29 (25%) in RPBE. In rev-vdW-DF2, all of them were too strong. RPBE's error is mostly that of NH₃ and two alkanes, which it binds too weakly or not at all. In rev-vdW-DF2, 7 differences between them of over 0.2 eV (0.61 on average) were 25% off, and 100% had the right sign. So rev-vdW-DF2 missed our pass mark (0.2 eV and 25%, with differences under 50% off and 85% right in sign). Trends between faces are barely tested. No measured case had a halogen, a precursor or a large ligand, or was on Mo or a compound.", "In all 26 whole reactions that were checked against tabulated enthalpies (of metal halides, carbonyls and RuO₄), all four methods put the way from the gaseous precursor to the film too far uphill, by a mean 1.6 to 1.9 eV a molecule (47% to 57% of the mean size). Their spread doesn't show this error, and how it's shared among the steps is unknown.", "A random 75 early fragments were searched again, about three times as hard and from another seed. In rev-vdW-DF2 that found a state over 0.1 eV lower (3% of a mean formation energy) in 6 of them, by at most 0.8 eV. The larger ones among them had had about 50 to 65 starts on PET-MAD, where later ones have 112."], "formation_energy_eV": {"reaction": "Ni(solid) + 5 CH4(g) + H2O(g) + NH3(g) → Ni(CH3N(CH3)CH2C(CH3)O)* + 7 H2(g)", "rev-vdW-DF2": 4.5, "r²SCAN+rVV10": 5.13, "optB88-vdW": 4.27, "RPBE": 6.64, "range": "2.37 eV, 46% of their mean size (0.86 eV without RPBE)", "signs": "agree"}, "in_rev-vdW-DF2": {"bonded": "Ni to 2 Al and 2 Ni; O to 1 Al", "bonds_to_the_slab_Å": {"Ni1–Ni(s)": [2.35, 2.54], "Ni1–Al(s)": [2.4, 2.96], "O7–Al(s)": [1.82]}, "own_bonds_Å": {"Ni1–C6": 2.0, "C2–C6": 1.52, "C6–O7": 1.36, "C6–C8": 1.53, "Ni1–N11": 1.99, "C8–N11": 1.5, "N11–C12": 1.47, "N11–C16": 1.47}, "bader_charge_e": -0.77, "bader_charges_e": {"Ni1": -0.09, "C2": 0.01, "C6": 0.52, "O7": -1.3, "C8": 0.28, "N11": -0.94, "C12": 0.31, "C16": 0.3}, "work_function_eV": {"clean": 4.89, "with_it": 3.47}, "d_band_centre_of_the_bonded_atoms_when_clean_eV": -1.53, "largest_move_of_a_slab_atom_Å": 0.3, "poses_and_their_eV_above_it_on_the_structures_mesh": [["Ni to 2 Al and 2 Ni; O to 1 Al", 0.0], ["Ni to 2 Al and 1 Ni; O to 1 Al", 0.12], ["Ni to 2 Al and 2 Ni; O to 1 Al", 0.15], ["Ni to 2 Al and 2 Ni", 0.31], ["Ni to 2 Al and 2 Ni", 0.32]], "structure_Å": "Ni1 0.00 0.00 1.71; C2 1.82 1.62 3.23; H3 2.16 0.61 3.50; H4 2.50 2.02 2.47; H5 1.90 2.26 4.14; C6 0.39 1.68 2.73; O7 0.09 2.84 2.09; C8 -0.69 1.25 3.72; H9 -1.62 1.79 3.48; H10 -0.44 1.44 4.79; N11 -0.90 -0.21 3.47; C12 -0.13 -1.07 4.39; H13 -0.51 -0.97 5.42; H14 -0.24 -2.12 4.07; H15 0.93 -0.81 4.37; C16 -2.32 -0.59 3.51; H17 -2.42 -1.64 3.20; H18 -2.89 0.03 2.81; H19 -2.73 -0.47 4.53; Al(s) -1.47 0.78 -0.02; Al(s) 1.89 -1.57 0.05; Ni(s) -0.60 -1.59 -0.18; Ni(s) 1.10 0.73 -0.24; Al(s) 0.24 3.13 0.30"}, "run_times": ["a search for a fragment's poses with the learned potential PET-MAD (83 atoms): 683 s on 16 vCPUs (AMD EPYC).", "relaxations with a learned potential, and not DFT (83 atoms): 34 s on one shared H100.", "rev-vdW-DF2 relaxation of a slab, 6 runs (64 to 83 atoms): 23 to 439 s each on 16 vCPUs (AMD EPYC, Intel Xeon).", "rev-vdW-DF2 single point on a slab, with a search for lower electronic states, 3 runs (64 to 83 atoms): 12 to 273 s each on 16 vCPUs (AMD EPYC).", "r²SCAN+rVV10 single point on a slab, with a search for lower electronic states, 2 runs (64 to 83 atoms): 68 to 129 s each on 16 vCPUs (AMD EPYC).", "optB88-vdW single point on a slab, with a search for lower electronic states, 2 runs (64 to 83 atoms): 25 to 62 s each on 16 vCPUs (AMD EPYC).", "RPBE single point on a slab, with a search for lower electronic states, 2 runs (64 to 83 atoms): 17 to 45 s each on 16 vCPUs (AMD EPYC).", "rev-vdW-DF2 force constants of an adsorbate by finite differences in the DFT code, 4 runs (83 atoms): 334 to 513 s each on 16 vCPUs (AMD EPYC)."]}